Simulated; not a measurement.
{"formula": "Zr4AlC2Bi", "space_group": "P-6m2", "property": "plasma frequency and Fermi velocity", "method": {"name": "r²SCAN", "program": "The DFT code and BoltzTraP2 26.3.1", "known_error": "In our tests on 28 metals, its plasma frequencies missed the measured ones by 13% in the median and were mostly too high, most of all in the magnets Fe and FeSn, at 1.7 and 2.6 times the measured."}, "notes": ["BoltzTraP2 interpolated the bands from 700 irreducible k-points. The sums over the Fermi surface are at 300 K, without spin–orbit coupling. The plasma frequency is Drude's, unscreened. All electrons are taken to have one mean free path λ, which isn't calculated. Correlations that make electrons heavier are left out."], "structure": {"cell": {"a": 3.386, "c": 14.557}, "sites": [["Zr", "2g", 0, 0, 0.331], ["Zr", "2h", "1/3", "2/3", 0.161], ["Al", "1a", 0, 0, 0], ["C", "2i", "2/3", "1/3", 0.2472], ["Bi", "1d", "1/3", "2/3", 0.5]], "relaxed_in": "r²SCAN", "starting_structure": "a calculated one from the Open Quantum Materials Database"}, "values": {"plasma_frequency_eV": 4.08, "rms_fermi_velocity_1e5_m_per_s": 6.46, "resistivity_times_mean_free_path_1e-16_ohm_m2": 19.7, "lowest_plasma_frequency_eV": 1.55, "highest_plasma_frequency_eV": 4.87, "resistivity_times_mean_free_path_along_best_axis_1e-16_ohm_m2": 14.0, "resistivity_times_mean_free_path_along_worst_axis_1e-16_ohm_m2": 106}, "ground_state": {"method": "r²SCAN", "program": "dft", "energy_above_hull_meV_per_atom": 45, "magnetic_order": "none"}, "notes_on_the_results": {"notes": ["The plasma frequency is 4.87 eV in the ab plane and 1.55 along c, with a root mean square of 4.08. On their own k-mesh, these sums have 0.28 states per eV and atom at the Fermi level.", "The resistivity times λ is 14.0 × 10⁻¹⁶ Ω m² in the ab plane and 106 along c, with a harmonic mean of 19.7."]}, "run_times": {"this_property": ["r²SCAN single point with band energies, 2 runs (8 atoms, 432 k-points): 21 s (bands at 72 k-points) and 27 s (bands at 120 k-points) on 4 vCPUs (AMD EPYC).", "r²SCAN single point with band energies, 5 runs (8 atoms, 432 k-points): from 11 s (bands at 300 k-points) to 18 s (bands at 320 k-points) on 16 vCPUs (AMD EPYC), summing to 79 s.", "BoltzTraP2, band interpolation and Boltzmann transport, 4 runs (8 atoms, 7 bands): from 7 s (72 irreducible k-points) to 11 s (700 irreducible k-points) on 4 vCPUs (AMD EPYC), summing to 35 s.", "Together these used 27 vCPU-minutes."]}}